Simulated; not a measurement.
{"material": "amorphous SiO₂/largely crystalline HfO₂ with an oxide layer of 50% Dy and 50% La", "family": "dipole layers between amorphous silica and largely crystalline hafnia", "design": {"dopant": "La", "codopant": "Dy", "share": 50}, "added_cations_1e14_per_cm2": {"Dy": 3.63, "La": 3.63}, "method": "Learned potentials made this structure. NEP89 quenched the two films, and PET-MAD relaxed them, and then, with every mass set to 25 u, melted the middle of the stack at 5000 K, held it at 3200 K for 4.5 ps, cooled it to 1400 K in 9 ps and then to 100 K, and relaxed it. r²SCAN in our DFT code at 500 eV (PAW, Γ point, dipole correction) then relaxed it for up to 12 steps, towards 0.12 eV/Å. Atoms tagged 0 stayed where the potentials put them, and those tagged 2 moved as one body. The undoped stacks' and crystalline oxides' values were calculated beforehand in our DFT code, with the same PAW files. A threshold shift is the vacuum step of a blank, which is the same stack with a layer of HfO₂, less this stack's. The learned potential is poor for open 4f shells, so it melted Y in place of Dy, and only the DFT relaxation tells the two apart. There Dy is trivalent, with its 4f electrons held in the core, so their levels are left out of the gap.", "check_against_measurements": "This method missed its check: for six elements, differences between mean shifts were 0.32 V off, where 0.25 was allowed and predicting no change gives 0.44. That supports a large change's direction, and not its size. The other quantities are unchecked. Measured with Dy alone, in other stacks: about −0.25 V from a 1 nm cap, of which an unknown share reached the interface (Van Elshocht et al., Journal of Vacuum Science and Technology B 27, 209, 2009).", "limits": "There is no silicon channel, gate metal or fixed charge, and the layer was put at the interface by hand. The potentials have no explicit long-range electrostatics. PET-MAD's energies favour large dipoles more than r²SCAN's do, so it probably exaggerates differences between layers. The slab's free faces can set its gap. The melt's height is fixed by an assumed volume for each oxide, which the added thickness mostly repeats.", "note": "This is one small glass. Its step scatters from glass to glass by 0.6 to 1.2 V, depending on the layer, so only the mean of many is a prediction. A state's shares are as our DFT code divides it among the atoms, and another division would give other shares.", "caution": "Some of these results are doubtful; see the notes after them.", "zero_of_the_shifts": "The blank only adds HfO₂ to HfO₂, which should shift nothing, yet its vacuum step lies 0.26 ± 0.05 V from that of the stack with no layer, for an unknown cause. So the zero of these shifts is unsure by about that much, and those from the blank were mostly more negative than the measured ones.", "threshold_shift_of_all_cells_V": {"mean": -0.479, "standard_error": 0.073, "cells": 128, "mean_from_the_stack_with_no_layer": -0.215}, "r2SCAN": {"vacuum_step_hafnia_less_silica_eV": -1.08, "slab_gap_eV": 4.373, "highest_filled_state_shares": {"Si": 0.01, "O": 0.92, "Hf": 0.01, "La": 0.05, "Dy": 0.01}, "lowest_empty_state_shares": {"Si": 0.0, "O": 0.39, "Hf": 0.61, "La": 0.0, "Dy": 0.0}, "threshold_shift_V": -0.448, "largest_force_left_eV_per_angstrom": 0.108, "dopants": {"Dy": {"effective_coordination_number": 4.84, "oxygen_bond_angstrom": 2.232, "share_of_its_oxygens_on_Si": 0.25, "share_of_its_oxygens_on_Hf": 0.62}, "La": {"effective_coordination_number": 4.85, "oxygen_bond_angstrom": 2.391, "share_of_its_oxygens_on_Si": 0.62, "share_of_its_oxygens_on_Hf": 0.38}}, "Si_O_Si_bridges": 43, "oxygens_on_one_Si": 10, "O_O_bonds": 0}, "structure_from_the_learned_potentials": {"cell_angstrom": [10.5, 10.5, 29.0], "elements": "Si O O O O O O O O O Si O Si O O Si Si Si O O O O Si O O O O O Si O O Si O O O Si Si O O O O O O O O Si O Si O O Si Si Si O Si Si Si Si O O Si O O Si O O O Si O O Si O O O Hf Hf Hf O O Hf Hf O O O O Hf O O O Hf O O Hf O O O Hf O O Hf Hf Hf O Hf O O O O Hf O Hf O O O Hf Hf O O O O Hf O Hf O Hf O O O O Hf O O O O O O O Hf O O O O Hf Hf La O Dy Dy O O O Dy O La O O La Dy O O La O O O", "tags": "10111111100010110000100100100100111111000100100010111111100011001100011121121111111122221112121212122121122122222111212221212212122211211121122211111111111111111111", "positions_angstrom": [[6.641, 4.271, 11.481], [1.604, 3.578, 8.448], [9.079, 1.512, 9.518], [1.362, 5.394, 10.251], [7.746, 5.446, 11.781], [8.128, 9.647, 9.611], [9.41, 1.844, 12.218], [5.838, 4.643, 10.104], [5.632, 9.554, 10.442], [5.848, 6.997, 8.811], [1.526, 3.075, 6.915], [8.261, 9.441, 5.184], [8.991, 2.51, 10.773], [1.726, 1.472, 6.85], [9.961, 6.834, 11.626], [8.561, 0.671, 13.082], [8.939, 3.014, 5.83], [4.393, 4.19, 6.857], [9.164, 0.213, 7.307], [5.529, 4.785, 5.798], [3.737, 0.881, 10.281], [5.599, 0.946, 6.012], [9.341, 0.075, 5.689], [9.011, 7.298, 18.124], [7.541, 5.536, 7.368], [2.897, 3.779, 6.251], [3.111, 5.354, 13.383], [0.413, 10.182, 5.427], [8.28, 0.438, 8.627], [0.81, 7.379, 14.968], [4.138, 5.215, 8.09], [7.196, 8.347, 5.816], [2.002, 7.247, 11.926], [7.527, 8.013, 11.566], [1.244, 0.164, 10.028], [9.584, 4.332, 15.697], [1.624, 9.265, 9.266], [5.858, 4.025, 12.842], [1.435, 9.415, 7.667], [3.192, 10.084, 5.779], [8.231, 4.339, 5.127], [10.023, 3.685, 10.363], [5.116, 2.912, 7.553], [6.744, 0.899, 8.342], [8.438, 6.677, 9.509], [7.1, 5.345, 5.808], [7.702, 2.66, 6.854], [7.386, 6.855, 8.312], [3.14, 8.909, 9.749], [7.171, 6.848, 5.128], [1.087, 3.829, 9.953], [4.897, 5.794, 9.468], [2.246, 1.144, 10.932], [7.484, 2.981, 10.972], [4.333, 10.013, 9.616], [8.414, 6.733, 11.126], [7.171, 9.446, 10.909], [1.708, 10.411, 6.411], [7.702, 8.119, 7.345], [9.097, 1.572, 5.038], [3.486, 6.554, 12.365], [4.185, 7.714, 13.282], [4.488, 10.1, 8.008], [6.295, 1.896, 7.151], [0.747, 7.988, 9.724], [2.052, 0.773, 12.471], [5.653, 8.899, 5.834], [4.717, 10.113, 6.399], [10.487, 3.394, 6.341], [1.901, 2.74, 10.829], [0.882, 6.811, 10.828], [4.094, 6.292, 10.82], [4.756, 5.987, 23.962], [1.227, 5.99, 20.336], [5.106, 6.04, 18.366], [6.195, 9.49, 22.435], [0.391, 2.554, 18.031], [9.498, 9.628, 16.742], [8.953, 6.02, 20.246], [7.874, 0.59, 19.832], [2.542, 7.763, 19.782], [9.538, 1.114, 18.834], [6.784, 2.466, 20.144], [6.404, 5.988, 20.204], [2.314, 5.989, 23.91], [0.944, 2.489, 22.43], [10.007, 9.488, 23.961], [5.08, 0.74, 22.144], [3.722, 6.042, 19.936], [5.285, 2.624, 18.484], [8.991, 9.345, 19.859], [10.329, 7.739, 22.147], [5.16, 9.411, 18.536], [5.081, 7.738, 22.148], [5.108, 9.733, 16.396], [10.33, 4.24, 22.146], [10.494, 9.619, 18.506], [2.314, 2.489, 23.903], [7.395, 8.446, 15.225], [8.861, 4.237, 23.539], [6.198, 2.488, 22.44], [7.761, 4.361, 19.843], [10.007, 5.988, 23.961], [7.792, 7.664, 19.764], [4.164, 0.788, 18.426], [5.08, 4.237, 22.147], [2.356, 0.736, 21.948], [1.043, 7.764, 18.381], [0.946, 5.989, 22.435], [2.314, 9.492, 23.908], [3.608, 4.236, 23.536], [7.565, 2.491, 23.917], [7.608, 4.234, 21.954], [2.039, 0.024, 15.012], [2.689, 4.24, 19.837], [10.392, 5.865, 18.776], [7.608, 0.744, 21.955], [1.292, 2.462, 20.135], [7.607, 7.738, 21.954], [4.755, 9.488, 23.959], [3.608, 0.737, 23.533], [10.26, 5.501, 16.658], [6.195, 5.987, 22.437], [1.764, 2.537, 16.328], [3.609, 7.737, 23.537], [7.565, 9.492, 23.908], [6.468, 9.476, 20.264], [2.358, 4.24, 21.949], [1.223, 9.572, 20.3], [8.86, 7.738, 23.538], [10.009, 2.487, 23.959], [10.329, 0.738, 22.143], [1.505, 0.595, 18.143], [3.735, 9.444, 20.037], [4.756, 2.486, 23.962], [4.051, 4.223, 18.226], [8.173, 4.987, 15.283], [2.662, 0.769, 19.889], [7.565, 5.99, 23.91], [5.034, 5.994, 16.206], [1.4, 4.395, 18.287], [2.358, 7.738, 21.953], [0.945, 9.489, 22.434], [8.861, 0.738, 23.538], [1.366, 9.069, 13.485], [5.139, 2.354, 16.449], [9.272, 7.52, 15.946], [3.316, 0.943, 16.413], [7.809, 1.274, 14.376], [0.209, 4.226, 14.503], [6.764, 0.522, 18.177], [7.502, 10.463, 16.112], [9.809, 10.27, 13.599], [0.703, 1.863, 14.306], [6.407, 7.753, 18.256], [9.581, 2.852, 16.4], [1.976, 5.501, 15.434], [5.33, 7.92, 15.205], [3.882, 2.545, 20.09], [6.579, 4.318, 18.193], [6.068, 4.069, 15.111], [7.487, 0.034, 12.052], [9.463, 3.926, 18.913], [3.877, 7.776, 18.122]]}, "structure_after_r2SCAN": {"cell_angstrom": [10.5, 10.5, 29.0], "elements": "Si O O O O O O O O O Si O Si O O Si Si Si O O O O Si O O O O O Si O O Si O O O Si Si O O O O O O O O Si O Si O O Si Si Si O Si Si Si Si O O Si O O Si O O O Si O O Si O O O Hf Hf Hf O O Hf Hf O O O O Hf O O O Hf O O Hf O O O Hf O O Hf Hf Hf O Hf O O O O Hf O Hf O O O Hf Hf O O O O Hf O Hf O Hf O O O O Hf O O O O O O O Hf O O O O Hf Hf La O Dy Dy O O O Dy O La O O La Dy O O La O O O", "tags": "10111111100010110000100100100100111111000100100010111111100011001100011121121111111122221112121212122121122122222111212221212212122211211121122211111111111111111111", "positions_angstrom": [[6.626, 4.223, 11.368], [1.604, 3.578, 8.448], [9.134, 1.513, 9.453], [1.35, 5.463, 10.166], [7.668, 5.443, 11.738], [8.133, 9.636, 9.583], [9.479, 1.939, 12.092], [5.804, 4.624, 10.03], [5.633, 9.601, 10.454], [5.848, 6.997, 8.811], [1.526, 3.075, 6.915], [8.261, 9.441, 5.184], [9.022, 2.563, 10.652], [1.726, 1.472, 6.85], [9.933, 6.799, 11.617], [8.646, 0.774, 12.955], [8.939, 3.014, 5.83], [4.393, 4.19, 6.857], [9.164, 0.213, 7.307], [5.529, 4.785, 5.798], [3.772, 0.991, 10.161], [5.599, 0.946, 6.012], [9.341, 0.075, 5.689], [9.21, 7.22, 17.749], [7.541, 5.536, 7.368], [2.897, 3.779, 6.251], [3.298, 5.354, 13.233], [0.413, 10.182, 5.427], [8.28, 0.438, 8.627], [1.016, 7.409, 14.794], [4.138, 5.215, 8.09], [7.196, 8.347, 5.816], [1.993, 7.222, 11.895], [7.514, 8.025, 11.547], [1.26, 0.265, 9.954], [9.852, 4.392, 15.34], [1.619, 9.322, 9.271], [5.856, 3.86, 12.699], [1.435, 9.415, 7.667], [3.192, 10.084, 5.779], [8.231, 4.339, 5.127], [10.001, 3.772, 10.242], [5.116, 2.912, 7.553], [6.744, 0.899, 8.342], [8.443, 6.679, 9.5], [7.1, 5.345, 5.808], [7.702, 2.66, 6.854], [7.386, 6.855, 8.312], [3.128, 8.984, 9.795], [7.171, 6.848, 5.128], [1.08, 3.893, 9.925], [4.894, 5.804, 9.43], [2.295, 1.224, 10.834], [7.502, 2.988, 10.8], [4.344, 10.061, 9.612], [8.384, 6.727, 11.117], [7.183, 9.466, 10.888], [1.708, 10.411, 6.411], [7.702, 8.119, 7.345], [9.097, 1.572, 5.038], [3.519, 6.608, 12.261], [4.173, 7.814, 13.144], [4.488, 10.1, 8.008], [6.295, 1.896, 7.151], [0.713, 8.081, 9.778], [2.208, 0.786, 12.358], [5.653, 8.899, 5.834], [4.717, 10.113, 6.399], [10.487, 3.394, 6.341], [1.863, 2.808, 10.84], [0.851, 6.842, 10.816], [4.096, 6.363, 10.731], [5.097, 6.055, 23.575], [1.56, 6.059, 19.963], [5.408, 6.087, 18.011], [6.536, 9.558, 22.048], [0.695, 2.645, 17.682], [9.684, 9.58, 16.438], [9.272, 6.08, 19.922], [8.196, 0.637, 19.451], [2.83, 7.824, 19.39], [9.848, 1.182, 18.452], [7.114, 2.528, 19.781], [6.723, 6.047, 19.816], [2.656, 6.057, 23.524], [1.286, 2.557, 22.043], [10.348, 9.557, 23.575], [5.421, 0.808, 21.757], [4.04, 6.125, 19.565], [5.596, 2.652, 18.174], [9.301, 9.385, 19.42], [10.67, 7.807, 21.76], [5.44, 9.475, 18.191], [5.422, 7.806, 21.762], [5.361, 9.82, 16.069], [10.672, 4.308, 21.759], [10.806, 9.714, 18.088], [2.656, 2.557, 23.516], [7.553, 8.442, 14.882], [9.202, 4.306, 23.152], [6.539, 2.557, 22.053], [8.077, 4.426, 19.464], [10.348, 6.056, 23.575], [8.086, 7.715, 19.379], [4.441, 0.848, 18.08], [5.421, 4.306, 21.761], [2.697, 0.805, 21.561], [1.286, 7.824, 18.027], [1.287, 6.058, 22.049], [2.656, 9.561, 23.522], [3.949, 4.304, 23.149], [7.906, 2.56, 23.531], [7.949, 4.302, 21.568], [2.127, 0.081, 14.899], [3.014, 4.312, 19.468], [10.68, 5.93, 18.44], [7.949, 0.812, 21.568], [1.607, 2.544, 19.747], [7.948, 7.807, 21.567], [5.096, 9.556, 23.572], [3.95, 0.805, 23.147], [10.524, 5.495, 16.356], [6.536, 6.056, 22.051], [2.087, 2.703, 15.981], [3.95, 7.805, 23.15], [7.906, 9.56, 23.522], [6.788, 9.535, 19.889], [2.699, 4.308, 21.563], [1.534, 9.655, 19.904], [9.201, 7.806, 23.151], [10.35, 2.555, 23.572], [10.67, 0.806, 21.757], [1.809, 0.7, 17.754], [4.037, 9.495, 19.677], [5.097, 2.554, 23.575], [4.369, 4.267, 17.902], [8.464, 5.106, 14.951], [2.954, 0.828, 19.514], [7.906, 6.058, 23.524], [5.266, 5.998, 15.901], [1.723, 4.494, 17.92], [2.699, 7.806, 21.566], [1.286, 9.557, 22.047], [9.202, 0.806, 23.152], [1.488, 9.112, 13.406], [5.418, 2.391, 16.156], [9.422, 7.456, 15.604], [3.588, 1.029, 16.079], [7.871, 1.432, 14.206], [0.45, 4.299, 14.136], [7.033, 0.6, 17.837], [7.713, 10.435, 15.791], [9.866, 10.358, 13.489], [0.906, 1.965, 14.04], [6.676, 7.83, 17.871], [9.862, 2.906, 16.037], [2.264, 5.479, 15.288], [5.486, 7.955, 14.961], [4.196, 2.595, 19.757], [6.888, 4.359, 17.816], [6.384, 4.039, 14.889], [7.551, 0.091, 11.975], [9.785, 3.974, 18.581], [4.143, 7.841, 17.721]]}, "notes_on_the_results": {"known_limit": "Where our DFT code holds a lanthanide's 4f shell in the core, it uses pslibrary's PAW files with an added f projector. That projector was set by agreement with VASP, so a repeat in VASP isn't wholly independent. "}, "run_times": ["melt and quench of 2 cells with the learned potential PET-MAD, 64 runs (164 atoms): 2,774 to 5,912 s each on 4 vCPUs (AMD EPYC, Intel Xeon).", "r²SCAN relaxation in our DFT code, 128 runs (164 atoms): 111 to 2,070 s each on 16 vCPUs (AMD EPYC, Intel Xeon).", "HSE06 single point in our DFT code, 4 runs (164 atoms): 469 to 1,177 s each on 16 vCPUs (AMD EPYC, Intel Xeon)."]}